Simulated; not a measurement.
{"formula": "BiPaS4", "space_group": "C2/m", "property": "refractive index and optical absorption", "method": {"name": "r²SCAN+rVV10 by independent particles, moved to HSE06's gap, without excitons, local fields, phonons or spin–orbit coupling", "program": "dft", "known_error": "In our tests on 54 crystals with direct gaps over 1.2 eV, it missed the refractive index measured below the gap by 3% on average, while Abbe numbers were about a quarter too high, and absorption near the edge was often only half the measured."}, "notes": ["Local fields would lower the index and the absorption most for light polarised perpendicular to its layers. In our tests on four layered semiconductors, that index less the one within the layers was 0.2 to 0.6 too high, so a large birefringence may be half the real one, and a small one many times too small or of the wrong sign. If p, d or f levels of Bi and Pa form a band edge, spin–orbit coupling mixes them, which can brighten a weak or forbidden transition, though not one that parity forbids, and can shrink the spread between polarisations. r²SCAN+rVV10 misplaces the f levels of Pa, so the transitions from or to them are unreliable.", "The onsets share the error of HSE06's gap. In our three tests on gaps that end in an empty f level, HSE06 without spin–orbit coupling lay 0 to 1.1 eV above the measured optical gap.", "Coordinates of k are in the reciprocal axes of the conventional cell.", "The remaining notes are on the crystal's structure and ground state.", "Few compounds of Pa have been made, so a missing competing phase is likelier than usual.", "Without spin–orbit coupling, the gap in r²SCAN+rVV10 of a compound of Pb, Bi or Po can be far wider than the real one, as it is in PbTe and Bi₂Te₃.", "With spin–orbit coupling a gap in r²SCAN+rVV10 is usually too narrow, so it needn't be nearer the real one than the gap without."], "caution": "Some of these results are doubtful; see the notes after them.", "structure": {"cell": {"a": 13.56, "b": 4.058, "c": 6.947, "beta": 121.2}, "sites": [["Bi", "2a", 0, 0, 0], ["Pa", "2d", 0, 0.5, 0.5], ["S", "4i", 0.1224, 0, 0.773], ["S", "4i", 0.3763, 0, 0.6872]], "relaxed_in": "r²SCAN+rVV10", "starting_structure": "a calculated one from the Alexandria database"}, "values": {"refractive_index_at_long_wavelengths": 2.73, "electronic_permittivity": 7.44, "refractive_index_at_589_nm": 2.97, "refractive_index_at_589_nm_by_polarisation": {"perpendicular to the bc plane": 2.55, "along b": 3.1, "along c": 3.22}, "birefringence_at_long_wavelengths": 0.51, "birefringence_at_589_nm": 0.664, "abbe_number": null, "onset_of_direct_absorption_at_1_per_μm_eV": 2.87, "onset_above_band_gap_eV": 0.55, "onset_of_direct_absorption_at_10_per_μm_eV": 3.16, "direct_absorption_at_589_nm_per_μm": 0, "efficiency_of_an_ideal_solar_cell_0.5_μm_thick_by_direct_absorption_percent": 5.2}, "ground_state": {"method": "r²SCAN+rVV10", "program": "dft", "energy_above_hull_meV_per_atom": 37, "magnetic_order": "none"}, "notes_on_the_results": {"notes": ["Every transition is moved up by 0.84 eV, which makes the least direct gap 2.63 eV, as in HSE06. The band gap in HSE06 is 2.32 eV, and without phonons nothing is absorbed between the two.", "The transition across r²SCAN+rVV10's least direct gap, at the zone-boundary point k = (0, 0, 0.5), is forbidden or nearly so: its Kane energy 2|p|²/m is under 0.01 eV. The first transition at that point whose mean Kane energy is 1 eV or more lies 0.92 eV higher.", "Some polarisation reaches 1 per μm at 2.83 eV, and at 2.99 eV all of them do, a spread of 0.17 eV. The first polarisation lies at 12° from c and the last nearly perpendicular to the bc plane, 81° apart.", "Up to 10 eV, the mean ε₂, smoothed by 0.1 eV, has peaks of 7.2 at 3.7 eV, 14 at 4.9 eV and 4.6 at 9.2 eV.", "The mean index rises by 0.2409 from 656 to 486 nm, for an Abbe number of 8.2, which doesn't count, since the crystal absorbs at or near those wavelengths.", "Sunlight (AM1.5G) offers 8.7 mA/cm² above the band gap of 2.32 eV, of which a film 500 nm thick on a mirror, with no reflection at its front, absorbs 2.8 by direct transitions. With only the radiative loss of a perfect absorber with that gap, a film's efficiency would be 5.2%. With so indirect a gap a real film also absorbs with a phonon's help, as silicon does, and could be far more efficient.", "Spin–orbit coupling, which is left out, narrows the least direct gap by 0.26 eV, and may move the onsets by as much."]}, "run_times": {"this_property": ["HSE06 single point with band energies (6 atoms, 72 k-points, bands at 5 k-points): 56 s on 16 vCPUs (AMD EPYC).", "r²SCAN+rVV10 single point with independent-particle optics (6 atoms, 108 k-points, 68 bands, k·p interpolation between the k-points): 41 s on 4 vCPUs (Intel Xeon).", "r²SCAN+rVV10 single point with independent-particle optics (6 atoms, 108 k-points, 1 k-point for the optics, 24 empty bands): 23 s on 4 vCPUs (Intel Xeon).", "Together these used 19 vCPU-minutes."]}}